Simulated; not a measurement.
{"formula": "Ca3PdAg8", "space_group": "R3m", "property": "orbital make-up of the electronic states", "method": {"name": "r²SCAN, with Löwdin's projections of the states", "program": "our DFT code", "known_error": "In our tests on 61 crystals, our DFT code and VASP agreed within 0.05 eV on a centre and 1 point on a share nine times in ten, but another choice of orbitals often changes a share by 10 to 60% of itself, and typically moves a centre by 0.1 eV, or by 0.3 for an early metal's d and 0.7 for a metal's p."}, "notes": ["Our DFT code projects the states on free atoms' orbitals, made orthogonal by Löwdin's method, and our own script averages over energy, so counts and shares are approximate.", "A shell's centre is the mean energy of the middle 80% of its filled states, over all its element's atoms, and its marks are the means around their 10% and 90% points. Its count includes its share of the bonds, so a formally empty shell has one too.", "Energies are from the Fermi level, and states are counted down to −12 eV. A shell may have gaps between its marks, so its centre is a mean and needn't be a level. Weight in a distant band can pull a mark far out, and the centre too.", "Densities of states are of both spins, and are converged to about 5%, except beside narrow peaks and in dips. Those at the Fermi level are averaged over about 0.1 eV, so beside a steep edge they take in its tail.", "The empty d shell of Ca is projected on for the shares, and not for the counts.", "The d shell of Ca is wide enough to take in part of the neighbours' states, so its weight at the Fermi level can be too high."], "caution": "Some of these results are doubtful; see the notes after them.", "structure": {"cell": {"a": 5.576, "c": 27.583}, "sites": [["Ca", "3a", 0, 0, 0], ["Ca", "3a", 0, 0, 0.1311], ["Ca", "3a", 0, 0, 0.5236], ["Pd", "3a", 0, 0, 0.6393], ["Ag", "3a", 0, 0, 0.32], ["Ag", "3a", 0, 0, 0.8202], ["Ag", "9b", 0.1673, 0.8327, 0.4022], ["Ag", "9b", 0.1677, 0.8323, 0.9046]], "relaxed_in": "r²SCAN", "starting_structure": "a calculated one from the Alexandria database"}, "values": {"filled_shells": {"Pd 4d": {"electrons_per_atom": 9.7, "centre_eV": -1.95, "lower_mark_eV": -3.0, "upper_mark_eV": -1.5}, "Ag 4d": {"electrons_per_atom": 9.9, "centre_eV": -5.05, "lower_mark_eV": -6.2, "upper_mark_eV": -3.9}}, "states_at_the_fermi_level_per_eV_per_atom": 0.42, "mean_states_per_eV_per_atom_in_ranges_from_the_fermi_level": {"−1.5 to 0 eV": 0.32, "−0.3 to 0 eV": 0.35, "0 to 0.3 eV": 0.43, "0 to 1.5 eV": 0.48}, "shares_at_the_fermi_level_percent": {"Ca 3d": 23, "Ag 4d": 9, "Pd 4d": 3, "the rest": 65}, "states_at_the_fermi_level_per_eV_per_atom_of_its_element": {"Ca 3d": 0.39, "Pd 4d": 0.15, "Ag 4d": 0.054}}, "ground_state": {"method": "r²SCAN", "program": "our DFT code", "energy_above_hull_meV_per_atom": 70, "magnetic_order": "none"}, "notes_on_the_results": {"notes": ["Within 1.5 eV of the Fermi level the density of states, per eV and atom and averaged over about 0.1 eV, is highest (0.58) at +0.70 eV. Within 1.5 eV of the Fermi level it is lowest (0.28) at −0.85 eV.", "The rest of the states lies in shells that aren't named, such as most elements' outer s, or in no orbital, as between the atoms. At the Fermi level it is so large that the named shells are a poor description. Most metals' empty p shells aren't projected on, so their neighbours' counts and shares take in part of that weight."]}, "run_times": {"this_property": ["Our DFT code, r²SCAN single point with density of states, 2 runs (12 atoms, 8×8×8 k-mesh, 14×14×14 k-mesh for the density of states): 1.8 to 2.7 min each on 16 vCPUs (Intel Xeon).", "Of these, the runs added for the analysis of the shells (methods run: r²SCAN) used 28 vCPU-minutes.", "Of these, the runs added for the analysis of the Fermi level (methods run: r²SCAN) used 43 vCPU-minutes.", "A calculation may also rest on runs that weren't added for it."]}}